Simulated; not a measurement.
{"molecule": "W(CO)5(OH2)", "what": "The cross section and rate for the ionisation of aquapentacarbonyltungsten by electrons, with its polarisability, in the gas", "formula": "C5H2O6W", "ligands": {"CO": "carbonyl", "OH2": "aqua"}, "about": "Each species is calculated as one molecule in vacuum, in its lowest form found. Molecules are chosen to fill series, and some have never been made.", "series": ["The ions of M(CO)5(OH2), in the gas", "The ions of W(CO)5L (L neutral), in the gas"], "method": {"structure": "The lowest form found of the neutral, a singlet, from starts that the learned potential OrbMol-v2 proposed. It was relaxed in ωB97X-D3(BJ), in PySCF.", "cross_section": "The binary-encounter-Bethe (BEB) model of Kim and Rudd (Phys. Rev. A 50, 3954), a formula with no fitted constant, on the binding and kinetic energies of Hartree–Fock orbitals from PySCF 2.15.1. Those are in def2-TZVP. The level with the largest share (100%) of the orbital that ωB97X-D3(BJ)'s ion lacks is moved to ωB97M-V's vertical ionisation energy, as is any that lies above that, and the others keep Hartree–Fock's energies, which are often too deep. The rates depend strongly on those levels, so they're rougher than the peak. It's the total over all the ions that a collision gives, but leaves out excitation followed by autoionisation. Orbitals of like energies are listed together. Atoms beyond Ne have that basis uncontracted, and SBKJC core potentials, after Huo and Kim (Chem. Phys. Lett. 319, 576). Ionisation from those cores is left out.", "on_G₀W₀'s_levels": "The same sum, on ωB97X-D3(BJ)'s orbitals in that basis, with their binding energies from PySCF's G₀W₀ (density-fitted, by analytic continuation), and with no level moved. Each estimates a band of the photoelectron spectrum, without spin–orbit coupling, though beyond about 20 eV a real band often breaks up into satellites. Levels that DFT puts deeper than 40 eV only keep DFT's energies, and are marked so. A level's make-up is Löwdin's, in the free atoms' orbitals.", "dipole_and_polarisability": "ωB97M-V without its VV10 term, in PySCF, with all electrons in x2c-TZVPPall and diffuse functions. The polarisability is the electronic part alone, from the dipole in small static fields."}, "checks_against_measurements": ["On 1 measured peak cross section of a transition metal's compound, BEB on Hartree–Fock's levels is off by 0.30 Å² (2.0%), but that is too few to judge. BEB on G₀W₀'s levels is off by 9.7%.", "The rates, and the cross sections away from the peak, aren't checked.", "On 23 measured first photoelectron bands of transition metals' compounds (mostly closed shells), G₀W₀ is off by a mean of 0.25 eV (2.6%) and at most 0.7 eV, which passes the limit of 5% that was set beforehand. Their deeper levels aren't checked.", "On 16 measured polarisabilities (of hydrides, halides, three metallocenes and OsO4), ωB97M-V is off by a mean of 0.31 Å³ (3.6%), which passes the limit of 6% that was set beforehand, as do its trends. It had no case like this one, so this counts as unchecked."], "doubts": ["Some of these results are doubtful; see the notes after them."], "vertical_ionisation_energy_eV": {"ωB97M-V": 7.49, "PBE0-D3(BJ)": 7.83, "r²SCAN-D4": 7.93, "B2GP-PLYP-D3(BJ)": 7.89}, "Hartree–Fock_orbitals_[binding_eV,kinetic_eV,electrons]": [[8.0, 41.0, 4, "moved to the ionisation energy"], [8.3, 39.3, 2], [15.9, 54.1, 6], [16.4, 51.7, 4], [17.0, 55.2, 6], [17.4, 50.8, 12], [17.8, 48.0, 2], [18.7, 54.8, 2], [19.3, 55.1, 2], [20.9, 66.4, 2], [21.7, 69.3, 6], [22.0, 49.9, 2], [22.6, 56.1, 2], [39.4, 74.2, 4], [40.8, 77.4, 8], [52.5, 48.8, 6], [92.3, 36.3, 2], [309.4, 436.2, 10], [561.7, 794.4, 12]], "BEB_cross_section_Å²": {"8 eV": 0.221, "10 eV": 1.44, "12 eV": 2.61, "15 eV": 4.01, "20 eV": 6.94, "30 eV": 13.1, "50 eV": 18.9, "70 eV": 20.8, "100 eV": 21.0, "200 eV": 17.6, "500 eV": 10.9, "1000 eV": 6.74}, "its_peak": {"eV": 87, "Å²": 21.1}, "BEB_rate_coefficient_for_Maxwellian_electrons_m³_per_s": {"kT = 2 eV": {"value": 1.4e-15, "with_the_methods'_highest_and_lowest_ionisation_energies": [1.1e-15, 1.4e-15]}, "kT = 3 eV": {"value": 7.1e-15, "with_the_methods'_highest_and_lowest_ionisation_energies": [6.1e-15, 7.1e-15]}, "kT = 5 eV": {"value": 3.2e-14, "with_the_methods'_highest_and_lowest_ionisation_energies": [2.9e-14, 3.2e-14]}, "kT = 10 eV": {"value": 1.4e-13, "with_the_methods'_highest_and_lowest_ionisation_energies": [1.3e-13, 1.4e-13]}}, "on_G₀W₀'s_levels": {"G₀W₀_levels_[binding_eV,kinetic_eV,electrons,make-up]": [[7.5, 44.3, 4, "61% W 5d, 24% O 2p"], [7.9, 43.0, 2, "59% W 5d, 26% O 2p"], [13.6, 53.5, 2, "36% C 2s, 32% O 2p"], [13.8, 56.7, 4, "50% O 2p, 24% C 2s"], [14.6, 54.2, 6, "61% O 2p, 24% C 2p"], [15.4, 53.5, 12, "60% O 2p, 28% C 2p"], [15.6, 50.1, 6, "60% O 2p, 33% C 2p"], [16.3, 55.8, 2, "55% O 2p"], [17.0, 59.1, 2, "70% O 2p"], [17.8, 65.7, 2, "46% O 2p, 21% C 2s"], [18.5, 69.5, 6, "53% O 2p, 20% O 2s"], [19.0, 52.6, 2, "30% C 2s, 25% O 2p"], [20.8, 50.1, 2, "70% O 2p, 27% H 1s"], [33.3, 77.2, 2, "60% O 2s"], [34.2, 77.4, 10, "60% O 2s"], [47.4, 49.1, 6, "96% W 5p", "DFT's"], [82.9, 37.0, 2, "93% W 5s", "DFT's"], [282.7, 435.4, 10, "99% C 1s", "DFT's"], [525.0, 793.7, 12, "100% O 1s", "DFT's"]], "BEB_cross_section_Å²": {"8 eV": 0.194, "10 eV": 1.43, "12 eV": 2.55, "15 eV": 4.12, "20 eV": 8.67, "30 eV": 16.0, "50 eV": 22.4, "70 eV": 24.3, "100 eV": 24.4, "200 eV": 20.3, "500 eV": 12.4, "1000 eV": 7.65}, "its_peak": {"eV": 84, "Å²": 24.6}, "BEB_rate_coefficient_for_Maxwellian_electrons_m³_per_s": {"kT = 2 eV": 1.4e-15, "kT = 3 eV": 7.6e-15, "kT = 5 eV": 3.7e-14, "kT = 10 eV": 1.7e-13}, "agreement": "Its first level, at 7.51 eV, is 1% below ωB97M-V's vertical ionisation energy without its spin–orbit shift. Its peak is 17% above that on Hartree–Fock's levels, and its rate at kT = 3 eV is 7% above theirs."}, "in_ωB97M-V": {"dipole_moment_D": 6.09, "mean_polarisability_Å³": 20.6}, "atoms_in_ωB97X-D3(BJ)_Å": "W 0.000 0.000 0.000; C 0.211 1.950 -0.641; O 0.363 3.009 -1.045; C 1.089 -0.576 -1.534; O 1.729 -0.913 -2.434; C 1.726 0.163 1.096; O 2.719 0.231 1.664; C -1.692 -0.198 -1.168; O -2.595 -0.325 -1.858; C -0.147 -1.968 0.561; O -0.189 -3.081 0.829; O -1.341 0.726 1.800; H -1.750 0.004 2.293; H -0.859 1.252 2.450", "notes_on_the_results": {"doubts": ["ωB97M-V lies 0.34 eV outside the other functionals' range for the vertical ionisation energy, so the main value is unsure. In smaller compounds of transition metals where it did so, CCSD(T) usually lay towards the others."]}, "run_times": ["ωB97X-D3(BJ) relaxations of a neutral species, with its vibrations, and its single points in four functionals and with spin–orbit coupling, and its ions at that structure, its Hartree–Fock orbitals and its dipole in small fields, in PySCF (14 atoms): 1,360 s on 16 vCPUs (AMD EPYC).", "ωB97X-D3(BJ) single points of a neutral and its cation, with the neutral's Hartree–Fock orbitals and G0W0 levels, in PySCF (14 atoms): 257 s on 16 vCPUs (AMD EPYC)."]}